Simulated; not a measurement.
{"formula": "VAuGa", "space_group": "P4/nmm", "property": "plasma frequency and Fermi velocity", "method": {"name": "r²SCAN", "program": "The DFT code and BoltzTraP2 26.3.1", "known_error": "In our tests on 28 metals, its plasma frequencies missed the measured ones by 13% in the median and were mostly too high, most of all in the magnets Fe and FeSn, at 1.7 and 2.6 times the measured."}, "notes": ["BoltzTraP2 interpolated the bands from 216 irreducible k-points. The sums over the Fermi surface are at 300 K, without spin–orbit coupling. The plasma frequency is Drude's, unscreened. All electrons are taken to have one mean free path λ, which isn't calculated. Correlations that make electrons heavier are left out.", "These are the figures of the magnetic order that is given, and can change much with that order."], "caution": "The crystal's structure or ground state is in some doubt; see the notes after the results.", "values": {"plasma_frequency_eV": 3.75, "rms_fermi_velocity_1e5_m_per_s": 3.63, "resistivity_times_mean_free_path_1e-16_ohm_m2": 16.4, "lowest_plasma_frequency_eV": 1.38, "highest_plasma_frequency_eV": 4.49, "resistivity_times_mean_free_path_along_best_axis_1e-16_ohm_m2": 11.7, "resistivity_times_mean_free_path_along_worst_axis_1e-16_ohm_m2": 86.3}, "structure": {"origin_choice": 2, "cell": {"a": 3.209, "c": 9.017}, "sites": [["V", "2c", 0.25, 0.25, 0.0664], ["Au", "2c", 0.25, 0.25, 0.3876], ["Ga", "2c", 0.25, 0.25, 0.7721]], "relaxed_in": "r²SCAN", "starting_structure": "a calculated one from the Alexandria database"}, "ground_state": {"method": "r²SCAN", "program": "dft", "energy_above_hull_meV_per_atom": 40, "magnetic_order": "antiferromagnetic"}, "notes_on_the_results": {"notes": ["The plasma frequency is 4.49 eV in the ab plane and 1.38 along c, with a root mean square of 3.75. On their own k-mesh, these sums have 0.63 states per eV and atom at the Fermi level.", "The resistivity times λ is 11.7 × 10⁻¹⁶ Ω m² in the ab plane and 86.3 along c, with a harmonic mean of 16.4.", "The remaining notes are on the crystal's structure and ground state.", "Only some starts reach its moments, and DFT often gives such a metal moments that the real one lacks, so this one's may not be real.", "Against the structure on which the magnetic orders were first compared, the lowest one's relaxation strains the crystal by up to 1.2%."]}, "run_times": {"this_property": ["r²SCAN single point with band energies (6 atoms, 968 k-points, bands at 90 k-points, spin-polarised): 36 s on 4 vCPUs (AMD EPYC).", "r²SCAN single point with band energies, 2 runs (6 atoms, 968 k-points, spin-polarised): 16 s (bands at 216 k-points) and 25 s (bands at 320 k-points) on 16 vCPUs (AMD EPYC).", "BoltzTraP2, band interpolation and Boltzmann transport, 2 runs (6 atoms, 8 bands): 6 s (90 irreducible k-points) and 6 s (216 irreducible k-points) on 4 vCPUs (AMD EPYC).", "Together these used 14 vCPU-minutes."]}}